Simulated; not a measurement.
{"formula": "MgCdSn2As4", "space_group": "I-4", "property": "Seebeck coefficient against doping and temperature", "of": {"carriers": "electrons"}, "method": {"name": "Boltzmann equation at a constant relaxation time, on HSE06's bands with spin–orbit coupling, as our own script fitted them to its levels and r²SCAN's", "program": "The DFT code and BoltzTraP2 26.3.1", "known_error": "In our tests on 16 doped crystals with gaps under 1 eV in r²SCAN, it missed 66 measured coefficients by 20 μV/K in the median, and nine in ten by under 70."}, "notes": ["BoltzTraP2 interpolated the bands from 168 k-points that symmetry leaves distinct, and misses further points near the edges by about 2 meV.", "Each mass is that of one parabolic band with as many electrons and the same conductivity or Seebeck coefficient.", "The values without an axis are for grains of all orientations side by side.", "While one sign of carrier conducts, the coefficient depends on how the relaxation time changes with energy, and not on its length. The second set of values has scattering in proportion to the density of states, which in doped crystals missed measurements by more, nearly always falling short, and sometimes had the wrong sign.", "Doping only moves the Fermi level in the static crystal's bands, which is crude at 10²¹ per cm³. Phonon drag and polarons are left out, and whether the crystal can be so doped or so heated isn't calculated."], "caution": "Some of these results are doubtful; see the notes after them.", "values": {"net_doping_per_cm3": [1e+18, 1e+19, 1e+20, 1e+21], "seebeck_coefficient_microvolt_per_K": {"300 K": [-158, -49, null, null], "600 K": [-245, -96, null, null], "900 K": [-303, -139, null, null]}, "seebeck_coefficient_with_scattering_by_density_of_states_microvolt_per_K": {"300 K": [-108, -16, null, null], "600 K": [-182, -40, null, null], "900 K": [-232, -69, null, null]}, "seebeck_coefficient_by_axis_microvolt_per_K": {"a": {"300 K": [-159, -49, null, null], "600 K": [-246, -96, null, null], "900 K": [-304, -140, null, null]}, "c": {"300 K": [-157, -48, null, null], "600 K": [-244, -95, null, null], "900 K": [-301, -137, null, null]}}, "conductivity_over_relaxation_time_1e18_per_ohm_m_s": {"300 K": [0.38, 2.9, null, null], "600 K": [0.33, 2.7, null, null], "900 K": [0.3, 2.5, null, null]}, "conductivity_over_relaxation_time_by_axis_1e18_per_ohm_m_s": {"a": {"300 K": [0.38, 2.9, null, null], "600 K": [0.34, 2.7, null, null], "900 K": [0.3, 2.5, null, null]}, "c": {"300 K": [0.38, 2.8, null, null], "600 K": [0.33, 2.6, null, null], "900 K": [0.29, 2.4, null, null]}}, "undoped_seebeck_coefficient_microvolt_per_K": {"600 K": -498, "900 K": -321}, "undoped_seebeck_coefficient_with_scattering_by_density_of_states_microvolt_per_K": {"600 K": -662, "900 K": -430}, "undoped_seebeck_coefficient_by_axis_microvolt_per_K": {"a": {"600 K": -504, "900 K": -326}, "c": {"600 K": -487, "900 K": -312}}, "undoped_conductivity_over_relaxation_time_1e18_per_ohm_m_s": {"600 K": 0.0012, "900 K": 0.032}, "undoped_conductivity_over_relaxation_time_by_axis_1e18_per_ohm_m_s": {"a": {"600 K": 0.0012, "900 K": 0.032}, "c": {"600 K": 0.0012, "900 K": 0.032}}, "undoped_carriers_of_each_sign_per_cm3": {"600 K": 3100000000000000.0, "900 K": 9.1e+16}, "fermi_level_above_the_conduction_band_bottom_eV": {"300 K": [0.04, 0.21, null, null], "600 K": [0.0, 0.2, null, null], "900 K": [-0.07, 0.17, null, null]}, "conductivity_mass_in_electron_masses": {"300 K": [0.075, 0.099, null, null], "600 K": [0.084, 0.1, null, null], "900 K": [0.096, 0.11, null, null]}, "seebeck_mass_in_electron_masses": {"300 K": [0.066, 0.076, null, null], "600 K": [0.07, 0.079, null, null], "900 K": [0.076, 0.085, null, null]}, "highest_power_factor_over_relaxation_time_1e10_W_per_m_K2_s": {"300 K": 0.96, "600 K": 2.6, "900 K": 5.3}, "doping_at_that_power_factor_per_cm3": {"300 K": 1e+18, "600 K": 5e+18, "900 K": 7e+19}, "seebeck_coefficient_at_that_power_factor_microvolt_per_K": {"300 K": -136, "600 K": -134, "900 K": -72}, "with_a_coefficient_of_at_least_100_microvolt_per_K": {"highest_power_factor_over_relaxation_time_1e10_W_per_m_K2_s": {"900 K": 4.8}, "doping_at_that_power_factor_per_cm3": {"900 K": 1e+19}, "seebeck_coefficient_at_that_power_factor_microvolt_per_K": {"900 K": -126}}, "gap_of_these_bands_eV": 0.8}, "structure": {"cell": {"a": 6.094, "c": 11.909}, "sites": [["Mg", "2a", 0, 0, 0], ["Cd", "2c", 0, 0.5, 0.25], ["Sn", "2b", 0, 0, 0.5], ["Sn", "2d", 0, 0.5, 0.75], ["As", "8g", 0.2469, 0.2521, 0.8765]], "relaxed_in": "r²SCAN+rVV10", "starting_structure": "a calculated one from the Open Quantum Materials Database"}, "ground_state": {"method": "r²SCAN+rVV10", "program": "dft", "energy_above_hull_meV_per_atom": 0, "magnetic_order": "none"}, "notes_on_the_results": {"notes": ["The bands are r²SCAN's, corrected by a fit to HSE06's own levels at 37 k-points. Near the edges the fit misses a point that is left out of it by about 3 meV, on average.", "The bands have a gap of 0.80 eV, against a gap of 0.49 eV in r²SCAN with spin–orbit coupling. HSE06 was made self-consistent on a thin k-mesh, which can widen a narrow gap by about 0.05 eV.", "Within 0.3 eV of their bottom, the conduction bands have minima at Γ (one valley).", "The undoped values hang on the gap, and the coefficient above all on the assumption that electrons and holes have the same relaxation time. At 600 and 900 K they hold only for a perfect crystal, since a real one's defects can outnumber so few carriers. At 300 K the gap is too wide for the sums to give them.", "A null Seebeck coefficient at one doping is where the Fermi level would lie over 0.5 eV beyond the gap, which wasn't calculated.", "The highest power factor is sought among the dopings of 10¹⁷ to 10²¹ per cm³ that give the coefficient the carriers' own sign, and leave the Fermi level within 0.5 eV of the gap. At 900 K it is still rising at one of those limits. At 900 K its coefficient is under 100 μV/K in size, so the carriers' own conduction of heat would leave a poor thermoelectric.", "The remaining notes are on the crystal's structure and ground state.", "At its size, the gap in r²SCAN+rVV10 is typically 20 to 40% too narrow, by our tests, and can be under half the real one."]}, "run_times": {"this_property": ["r²SCAN single point, 2 runs (8 atoms): 11 s (4×4×4 k-mesh) and 19 s (200 k-points) on 4 vCPUs (AMD EPYC).", "r²SCAN single point with band energies, 2 runs (8 atoms, 5×5×5 k-mesh): 12 s (bands at 3 k-points) and 30 s (bands at 97 k-points) on 4 vCPUs (AMD EPYC).", "r²SCAN+SOC single point with band energies, 5 runs (8 atoms, 5×5×5 k-mesh): from 15 s (bands at 5 k-points) to 41 s (bands at 80 k-points) on 16 vCPUs (AMD EPYC), summing to 2.2 min.", "Gaussian-process model of a hybrid's correction to the bands, 3 runs: 1 to 2 s each on 4 vCPUs (AMD EPYC), summing to 4 s.", "HSE06+SOC single point with band energies, 2 runs (8 atoms, 16 k-points, light settings): 3.8 min (bands at 18 k-points) and 3.9 min (bands at 14 k-points) on 16 vCPUs (AMD EPYC).", "BoltzTraP2, band interpolation and Boltzmann transport (8 atoms, 10 bands, 168 irreducible k-points): 12 s on 4 vCPUs (AMD EPYC).", "BoltzTraP2, band interpolation and search for valleys (8 atoms, 10 bands, 168 irreducible k-points): 11 s on 4 vCPUs (AMD EPYC).", "Together these used 2.7 vCPU-hours."]}}